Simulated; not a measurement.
{"formula": "Sc6IrPd5", "space_group": "Cmmm", "property": "Bader charges", "method": {"name": "r²SCAN, with Bader's analysis of the density", "program": "our DFT code", "known_error": "In our tests on over 100 crystals, our DFT code's and VASP's mean charges of an element differed by 0.01 e in the median, and by about 0.3 e at most, in perchlorates, where our DFT code's match a calculation with all the electrons."}, "notes": ["Sites are numbered by element in the order of the structure's list, and are given only where an element's atoms differ by 0.05 e or more.", "A Bader charge is not an oxidation state: in a salt it's usually smaller, and in an alloy it also counts how the atoms share the space.", "Our own script averages the atoms' charges, and gives any maximum of the density on a bond between two like atoms of a non-metal or metalloid to those atoms.", "Electrons between the atoms, as in an electride, count as an atom's unless the density has a maximum there.", "The values leave out spin–orbit coupling."], "values": {"mean_charges_e": {"Sc": 1.61, "Ir": -2.12, "Pd": -1.5}, "charges_of_unlike_sites_e": {"Pd1": -1.45, "Pd2": -1.46, "Pd3": -1.57}, "mean_basin_volumes_Å3": {"Sc": 10.6, "Ir": 27.4, "Pd": 24.1}}, "structure": {"cell": {"a": 4.638, "b": 13.912, "c": 6.561}, "sites": [["Sc", "4k", 0, 0, 0.244], ["Sc", "8n", 0, 0.3362, 0.2475], ["Ir", "2b", 0.5, 0, 0], ["Pd", "2c", 0.5, 0, 0.5], ["Pd", "4i", 0, 0.1689, 0], ["Pd", "4j", 0, 0.1672, 0.5]], "relaxed_in": "r²SCAN", "starting_structure": "a calculated one from the Alexandria database"}, "ground_state": {"method": "r²SCAN", "program": "our DFT code", "energy_above_hull_meV_per_atom": 0, "magnetic_order": "none"}, "run_times": {"this_property": ["Our DFT code, r²SCAN single point with Bader charges (12 atoms, 432 k-points): 17 s on 16 vCPUs (Intel Xeon)."]}}